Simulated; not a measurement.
{"formula": "CaCuSi2", "space_group": "Cmcm", "property": "plasma frequency and Fermi velocity", "method": {"name": "r²SCAN", "program": "The DFT code and BoltzTraP2 26.3.1", "known_error": "In our tests on 28 metals, its plasma frequencies missed the measured ones by 13% in the median and were mostly too high, most of all in the magnets Fe and FeSn, at 1.7 and 2.6 times the measured."}, "notes": ["BoltzTraP2 interpolated the bands from 4600 irreducible k-points. The sums over the Fermi surface are at 300 K, without spin–orbit coupling. The plasma frequency is Drude's, unscreened. All electrons are taken to have one mean free path λ, which isn't calculated. Correlations that make electrons heavier are left out."], "values": {"plasma_frequency_eV": 4.93, "rms_fermi_velocity_1e5_m_per_s": 7.9, "resistivity_times_mean_free_path_1e-16_ohm_m2": 17.0, "lowest_plasma_frequency_eV": 1.87, "highest_plasma_frequency_eV": 6.05, "resistivity_times_mean_free_path_along_best_axis_1e-16_ohm_m2": 11.5, "resistivity_times_mean_free_path_along_worst_axis_1e-16_ohm_m2": 87.4}, "structure": {"cell": {"a": 4.106, "b": 17.456, "c": 3.899}, "sites": [["Ca", "4c", 0, 0.1057, 0.25], ["Cu", "4c", 0, 0.3281, 0.25], ["Si", "4c", 0, 0.4623, 0.25], ["Si", "4c", 0, 0.7512, 0.25]], "relaxed_in": "r²SCAN", "starting_structure": "a calculated one from the Open Quantum Materials Database"}, "ground_state": {"method": "r²SCAN", "program": "dft", "energy_above_hull_meV_per_atom": 39, "magnetic_order": "none"}, "notes_on_the_results": {"notes": ["The plasma frequency is 6.05 eV along a, 5.73 along c and 1.87 along b, with a root mean square of 4.93. On their own k-mesh, these sums have 0.26 states per eV and atom at the Fermi level.", "The resistivity times λ is 11.5 × 10⁻¹⁶ Ω m² along a, 12.7 along c and 87.4 along b, with a harmonic mean of 17.0."]}, "run_times": {"this_property": ["r²SCAN single point with band energies (8 atoms, 320 k-points, bands at 102 k-points): 17 s on 4 vCPUs (AMD EPYC).", "r²SCAN single point with band energies, 10 runs (8 atoms, 320 k-points): from 9 s (bands at 258 k-points) to 22 s (bands at 1,533 k-points) on 16 vCPUs, summing to 2.1 min.", "BoltzTraP2, band interpolation and Boltzmann transport, 4 runs (8 atoms, 4 bands): from 7 s (102 irreducible k-points) to 26 s (1,694 irreducible k-points) on 4 vCPUs, summing to 48 s.", "BoltzTraP2, band interpolation and Boltzmann transport (8 atoms, 4 bands, 4,600 irreducible k-points): 99 s on 32 vCPUs (AMD EPYC).", "Together these used 91 vCPU-minutes."]}}